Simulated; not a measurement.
{"formula": "ZrNiP2", "space_group": "Pnma", "property": "relaxed structure and formation energy", "method": {"name": "r²SCAN", "program": "dft", "known_error": "On compounds other than oxides and halides in our tests, it missed measured formation enthalpies by 0.06 eV per atom and volumes by 1.6% on average. Its competing phases and elements may have used any of our builds. Put on one zero, their energies agreed within 0.13 meV per atom in nine of ten, but about one magnetic run in fifty ended in another state."}, "notes": ["A learned potential took the relaxation's first steps, and DFT finished it. No distortion of lower symmetry was looked for, except any that an order of spins or orbitals brings, so the crystal may be unstable against one.", "The hull is built from a list of measured and predicted phases of these elements, in the same method. Most of those were relaxed by a learned potential and then loosely by DFT, which in a few left the potential's cell as it was.", "In our tests the cohesive energies of 22 transition metals missed by 0.4 eV per atom on average, and a compound carries its elements' errors in proportion.", "The states at the Fermi level are averaged over about 0.1 eV.", "A label such as P1 counts that element's sites, in the structure's order.", "The formation energy is relative to ω-Zr (lower in r²SCAN than its usual form), ferromagnetic fcc Ni and black P (measured enthalpies usually start from red P or else from white P, which lies higher)."], "values": {"formation_energy_eV_per_atom": -0.968, "energy_above_hull_meV_per_atom": 84, "cohesive_energy_eV_per_atom": 5.25, "band_gap_eV": 0.0, "states_at_fermi_level_per_eV_per_atom": 0.42, "unenhanced_sommerfeld_coefficient_mJ_per_K2_per_mol_of_atoms": 0.98, "density_g_per_cm3": 5.79, "volume_Å3_per_atom": 15.2, "magnetic_order": "none", "dimensions_of_bonding": 3, "is_polar": false, "nearest_neighbours_Å": {"Ni–P": 2.24, "Zr–P": 2.68}, "neighbours": {"Zr": "7 P at 2.68 to 2.82 Å, 3 Ni (1 at 2.89, 1 at 2.94 and 1 at 2.97 Å) and 2 Zr at 3.51 Å", "Ni": "5 P (2 at 2.24, 2 at 2.27 and 1 at 2.28 Å) and 3 Zr (1 at 2.89, 1 at 2.94 and 1 at 2.97 Å) [distorted NiP₅ square pyramid]", "P1": "2 Ni at 2.27 Å (101° apart) and 4 Zr (2 at 2.68 and 2 at 2.70 Å)", "P2": "3 Ni (2 at 2.24 and 1 at 2.28 Å) and 3 Zr (2 at 2.72 and 1 at 2.82 Å)"}, "shortest_distances_of_other_pairs_Å": {"Ni–Ni": 3.07}, "lowest_mixture_of_other_formulas": [{"formula": "Zr2Ni3P3", "space_group": "Pnma", "share_of_atoms": 0.4, "formation_energy_eV_per_atom": -1.135, "structure_is_from": "the Materials Project"}, {"formula": "ZrP", "space_group": "P6_3/mmc", "share_of_atoms": 0.3, "formation_energy_eV_per_atom": -1.557, "structure_is_from": "the Materials Project"}, {"formula": "NiP2", "space_group": "Pnnm", "share_of_atoms": 0.3, "formation_energy_eV_per_atom": -0.436, "structure_is_by_analogy": true}], "energy_above_that_mixture_meV_per_atom": 84}, "structure": {"cell": {"a": 5.704, "b": 3.507, "c": 12.155}, "sites": [["Zr", "4c", 0.0126, 0.25, 0.1523], ["Ni", "4c", 0.0174, 0.25, 0.3967], ["P", "4c", 0.143, 0.25, 0.695], ["P", "4c", 0.2717, 0.25, 0.9551]], "relaxed_in": "r²SCAN", "before_relaxation": {"source": "a calculated one from the Alexandria database", "space_group": "Pnma", "cell": {"a": 5.762, "b": 3.528, "c": 12.048}, "sites": [["Zr", "4c", 0.0116, 0.25, 0.1498], ["Ni", "4c", 0.0155, 0.25, 0.3955], ["P", "4c", 0.1469, 0.25, 0.6969], ["P", "4c", 0.2734, 0.25, 0.9543]]}}, "notes_on_the_results": {"notes": ["Through its 7 P, Zr shares faces with 2 Zr and 1 Ni, edges with 4 Zr and 2 Ni, and corners with 4 Zr and 10 Ni. Through its 5 P, Ni shares a face with 1 Zr, edges with 2 Zr and 4 Ni, and corners with 10 Zr.", "Another structure of this formula, one from the Materials Project in space group P4/nmm, lies 59 meV per atom below the crystal. That structure has a formation energy of −1.027 eV per atom and 14.5 Å³ per atom, and is listed with 8 atoms in its primitive cell. On its own mesh of k-points, that structure's gap is zero in r²SCAN. The Materials Project or the COD lists a sample in that space group.", "The NiP₂ in the mixture lies 20 meV per atom below a measured form, which is in space group C2/c (COD 1526196).", "No lower state came from starting with parallel or opposed spins."]}, "run_times": {"relaxation_and_ground_state": ["The learned potential PET-OMat, first guess at the structure, which DFT may not use (16 atoms): 10 s on 4 vCPUs (Intel Xeon).", "r²SCAN single point, 8 runs (16 atoms): from 18 s (120 k-points, light settings) to 36 s (120 k-points, spin-polarised, light settings) on 4 vCPUs (Intel Xeon), summing to 3.9 min.", "r²SCAN single point, 4 runs: from 12 s (16 atoms, 360 k-points) to 64 s (32 atoms, 72 k-points, spin-polarised, light settings) on 16 vCPUs (Intel Xeon), summing to 2.2 min.", "r²SCAN relaxation (16 atoms, 160 k-points, 7 steps): 18 s on 16 vCPUs (Intel Xeon).", "r²SCAN single point with band energies (16 atoms, 216 k-points, bands at 179 k-points): 15 s on 16 vCPUs (Intel Xeon).", "Together these used 61 vCPU-minutes."]}}